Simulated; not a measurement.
{"formula": "LiNbCoGa", "space_group": "F-43m", "property": "band gap", "method": {"name": "HSE06, without phonons or spin–orbit coupling, but for the values that name the coupling", "program": "dft", "known_error": "In our tests on eight compounds of Cr, Fe, Co or Ni without moments, HSE06's gap was always wider than the measured one, by 0.5 to 2.3 eV, about as much as it lay above plain r²SCAN's."}, "notes": ["HSE06's band edges were sought on its k-mesh, at points where the ground state's bands lie at or near their edges, and where its own levels pointed to a narrower gap. So a place that symmetry doesn't fix is usually taken from those bands, and is only rough.", "Coordinates of k are in the reciprocal axes of the conventional cell."], "values": {"band_gap_eV": 1.34, "gap_type": "indirect", "valence_top_at": "W", "conduction_bottom_at": "X", "least_direct_gap_eV": 1.69, "least_direct_gap_at": "near k = (1, 0.37, 0)", "band_gap_with_spin_orbit_eV": 1.3}, "structure": {"cell": {"a": 5.884}, "sites": [["Li", "4a", 0, 0, 0], ["Nb", "4c", 0.25, 0.25, 0.25], ["Co", "4b", 0.5, 0.5, 0.5], ["Ga", "4d", 0.75, 0.75, 0.75]], "relaxed_in": "r²SCAN", "starting_structure": "a calculated one from the Alexandria database"}, "ground_state": {"method": "r²SCAN", "program": "dft", "energy_above_hull_meV_per_atom": 0, "band_gap_eV": 1.05, "magnetic_order": "none"}, "notes_on_the_results": {"notes": ["The gap with spin–orbit coupling is HSE06's, less the 0.04 eV that the coupling takes from the gap in r²SCAN on this structure."]}, "run_times": {"this_property": ["HSE06 single point with band energies (4 atoms, 7×7×7 k-mesh, bands at 4 k-points): 9 s on 16 vCPUs (AMD EPYC).", "r²SCAN+SOC single point with band energies (4 atoms, 6×6×6 k-mesh, with a search for the band edges over many further k-points): 13 s on 4 vCPUs (Intel Xeon).", "Together these used 3.3 vCPU-minutes.", "Of these, the runs added for a study of the band edges with spin–orbit coupling (methods run: r²SCAN+SOC) used 52 vCPU-seconds.", "A calculation may also rest on runs that weren't added for it."]}}